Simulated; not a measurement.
{"material": "amorphous SiO₂/largely crystalline HfO₂ with an oxide layer of 75% Al and 25% Li", "family": "dipole layers between amorphous silica and largely crystalline hafnia", "design": {"dopant": "Al", "codopant": "Li", "share": 25}, "added_cations_1e14_per_cm2": {"Al": 5.44, "Li": 1.81}, "method": "Learned potentials made this structure. NEP89 quenched the two films, and PET-MAD relaxed them, and then, with every mass set to 25 u, melted the middle of the stack at 5000 K, held it at 3200 K for 4.5 ps, cooled it to 1400 K in 9 ps and then to 100 K, and relaxed it. r²SCAN at 500 eV (PAW, Γ point, dipole correction) then relaxed it for up to 12 steps, towards 0.12 eV/Å. Atoms tagged 0 stayed where the potentials put them, and those tagged 2 moved as one body. The undoped stacks' and crystalline oxides' values were calculated beforehand in the DFT code, with the same PAW files. A threshold shift is the vacuum step of a blank, which is the same stack with a layer of HfO₂, less this stack's.", "check_against_measurements": "This method missed its check: for six elements, differences between mean shifts were 0.32 V off, where 0.25 was allowed and predicting no change gives 0.44. That supports a large change's direction, and not its size. The other quantities are unchecked. Measured with Al alone, in other stacks: +40 mV for each 10¹⁴/cm² (Suarez-Segovia et al., IEEE Electron Device Letters), and +0.12 V for 0.56 nm of its oxide (Zheng et al., IEEE Transactions on Electron Devices, 2022). No measured shift was compared for Li.", "limits": "There is no silicon channel, gate metal or fixed charge, and the layer was put at the interface by hand. The potentials have no explicit long-range electrostatics. PET-MAD's energies favour large dipoles more than r²SCAN's do, so it probably exaggerates differences between layers. The slab's free faces can set its gap. The melt's height is fixed by an assumed volume for each oxide, which the added thickness mostly repeats.", "note": "This is one small glass. Its step scatters from glass to glass by 0.6 to 1.2 V, depending on the layer, so only the mean of many is a prediction. A state's shares are as the DFT code divides it among the atoms, and another division would give other shares.", "zero_of_the_shifts": "The blank only adds HfO₂ to HfO₂, which should shift nothing, yet its vacuum step lies 0.26 ± 0.05 V from that of the stack with no layer, for an unknown cause. So the zero of these shifts is unsure by about that much, and those from the blank were mostly more negative than the measured ones.", "threshold_shift_of_all_cells_V": {"mean": -0.305, "standard_error": 0.081, "cells": 128, "mean_from_the_stack_with_no_layer": -0.041}, "r2SCAN": {"vacuum_step_hafnia_less_silica_eV": -1.788, "slab_gap_eV": 3.674, "highest_filled_state_shares": {"O": 0.93, "Si": 0.04, "Hf": 0.01, "Al": 0.0, "Li": 0.02}, "lowest_empty_state_shares": {"O": 0.41, "Si": 0.0, "Hf": 0.59, "Al": 0.0, "Li": 0.0}, "threshold_shift_V": -0.597, "largest_force_left_eV_per_angstrom": 0.118, "dopants": {"Al": {"effective_coordination_number": 4.07, "oxygen_bond_angstrom": 1.786, "share_of_its_oxygens_on_Si": 0.36, "share_of_its_oxygens_on_Hf": 0.73}, "Li": {"effective_coordination_number": 2.28, "oxygen_bond_angstrom": 1.942, "share_of_its_oxygens_on_Si": 0.6, "share_of_its_oxygens_on_Hf": 0.6}}, "Si_O_Si_bridges": 42, "oxygens_on_one_Si": 12, "O_O_bonds": 0}, "structure_from_the_learned_potentials": {"cell_angstrom": [10.5, 10.5, 28.0], "elements": "O Si Si Si O O O Si O O O Si Si O Si O Si Si Si O Si O O Si O O O Si Si O O O O O Si O O Si O O Si O O O O Si O O Si O O O O Si O Si O O O Si Si O O Si O O O O O O O O Hf O O Hf O O O O Hf O O Hf Hf O Hf O O O Hf O Hf O O O O O Hf O Hf O O O Hf O O Hf O O Hf Hf O O Hf O O O O Hf Hf O O O O Hf O Hf O O Hf O O O Hf O O O Hf O Hf O O Hf Al O O Li Al O Al O Al O O O Al O O Li O Al", "tags": "111000111110010001101110010110011100010110000011001010110000011100100001212122111212211222111112212121112212111121222211221111222212112222221121111111111111111111", "positions_angstrom": [[3.454, 1.816, 11.04], [3.21, 3.4, 11.001], [6.391, 7.338, 9.09], [1.159, 3.825, 5.882], [6.919, 7.622, 5.898], [6.469, 1.469, 6.12], [10.037, 4.191, 9.813], [0.109, 2.861, 10.599], [9.603, 9.637, 12.64], [7.803, 10.162, 10.817], [6.006, 6.026, 12.921], [8.874, 3.632, 6.208], [10.361, 4.846, 8.383], [7.632, 2.193, 13.459], [3.841, 4.795, 5.686], [1.033, 4.197, 7.469], [7.846, 0.888, 6.797], [7.346, 0.977, 9.935], [3.911, 9.023, 9.952], [4.77, 3.497, 5.287], [7.203, 6.26, 11.845], [10.175, 1.437, 9.9], [1.374, 6.38, 12.116], [8.081, 8.376, 6.782], [1.217, 0.791, 8.119], [3.99, 5.842, 14.719], [1.856, 8.238, 7.3], [6.518, 0.956, 13.698], [0.475, 0.059, 9.332], [8.982, 2.022, 6.501], [10.392, 9.069, 8.752], [8.177, 4.979, 12.08], [5.353, 8.332, 9.786], [0.717, 4.844, 16.256], [2.26, 1.358, 7.016], [3.602, 4.779, 7.285], [3.718, 9.927, 8.51], [8.089, 9.354, 12.197], [2.317, 4.683, 5.094], [5.72, 1.007, 9.973], [4.724, 0.894, 11.227], [7.567, 8.204, 8.341], [1.594, 2.268, 5.868], [10.159, 4.002, 5.256], [4.715, 6.122, 5.365], [6.066, 3.047, 6.17], [3.75, 4.1, 12.3], [4.108, 9.928, 11.274], [0.318, 7.854, 7.776], [0.245, 6.421, 8.549], [1.293, 10.257, 10.678], [8.157, 9.908, 6.241], [2.753, 7.994, 10.459], [4.162, 3.597, 8.228], [5.729, 8.013, 14.628], [4.927, 6.907, 13.806], [7.372, 3.883, 5.646], [3.384, 2.216, 7.829], [7.768, 0.681, 8.382], [3.17, 9.232, 7.133], [5.41, 7.195, 6.374], [4.013, 4.034, 9.747], [6.867, 6.298, 10.237], [2.419, 7.546, 12.055], [5.585, 6.609, 7.89], [2.811, 0.039, 6.24], [1.887, 8.759, 13.135], [9.612, 7.793, 6.655], [8.996, 4.578, 7.53], [4.389, 8.449, 6.442], [5.712, 3.369, 7.742], [1.019, 1.355, 13.842], [4.253, 0.059, 22.477], [1.709, 5.247, 19.238], [5.725, 0.06, 21.092], [1.028, 0.368, 17.638], [2.96, 8.817, 22.85], [8.245, 7.058, 20.898], [5.662, 0.168, 17.99], [1.897, 8.999, 19.132], [7.647, 3.578, 18.54], [8.248, 3.559, 20.899], [7.955, 9.347, 16.669], [4.253, 3.56, 22.48], [6.837, 5.312, 21.384], [6.926, 8.759, 19.321], [9.307, 5.714, 16.395], [5.72, 7.061, 21.09], [0.154, 1.809, 22.9], [0.153, 8.811, 22.903], [7.36, 3.296, 15.27], [6.77, 5.222, 19.301], [3.926, 3.946, 18.917], [7.301, 1.748, 19.364], [7.566, 4.682, 16.725], [3.0, 0.061, 20.892], [5.401, 8.808, 22.906], [8.632, 7.147, 15.232], [9.505, 3.559, 22.481], [7.852, 7.752, 12.109], [1.586, 5.314, 21.378], [2.414, 6.88, 16.674], [9.92, 7.162, 17.594], [2.854, 3.998, 17.293], [1.59, 1.812, 21.377], [0.469, 7.063, 21.088], [6.493, 7.074, 16.962], [6.84, 1.81, 21.386], [3.017, 0.365, 17.467], [9.519, 4.172, 18.281], [3.926, 10.107, 18.956], [5.984, 7.024, 18.723], [5.725, 3.561, 21.093], [4.264, 5.821, 18.772], [1.589, 8.812, 21.376], [0.474, 0.061, 21.087], [0.151, 5.311, 22.903], [5.398, 5.311, 22.906], [9.716, 10.137, 18.32], [0.893, 3.663, 18.113], [9.503, 7.06, 22.48], [8.251, 0.054, 20.9], [4.292, 8.241, 18.609], [2.441, 3.885, 14.687], [7.185, 10.019, 13.4], [7.739, 10.408, 18.588], [2.998, 3.562, 20.896], [9.508, 0.058, 22.479], [8.211, 5.312, 22.854], [8.214, 1.812, 22.855], [0.888, 10.322, 12.601], [2.958, 5.316, 22.849], [1.458, 1.981, 19.142], [7.553, 2.101, 16.934], [6.838, 8.81, 21.383], [2.993, 7.07, 20.894], [0.472, 3.562, 21.088], [2.961, 1.813, 22.849], [4.25, 7.062, 22.478], [5.401, 1.81, 22.906], [2.522, 7.106, 18.605], [10.017, 2.97, 12.105], [8.211, 8.81, 22.856], [0.616, 3.009, 14.787], [8.264, 3.201, 12.059], [1.634, 3.347, 10.689], [5.558, 3.686, 14.698], [1.831, 8.372, 15.299], [9.643, 8.77, 16.968], [5.345, 1.264, 12.662], [2.532, 5.258, 15.929], [0.594, 2.118, 16.626], [5.809, 1.538, 16.935], [5.309, 2.928, 17.973], [7.757, 2.362, 10.639], [0.605, 9.485, 16.247], [4.074, 4.188, 13.963], [6.009, 1.14, 15.219], [3.914, 7.417, 12.683], [10.35, 5.577, 11.639], [9.279, 3.92, 14.822], [7.145, 8.031, 15.672]]}, "structure_after_r2SCAN": {"cell_angstrom": [10.5, 10.5, 28.0], "elements": "O Si Si Si O O O Si O O O Si Si O Si O Si Si Si O Si O O Si O O O Si Si O O O O O Si O O Si O O Si O O O O Si O O Si O O O O Si O Si O O O Si Si O O Si O O O O O O O O Hf O O Hf O O O O Hf O O Hf Hf O Hf O O O Hf O Hf O O O O O Hf O Hf O O O Hf O O Hf O O Hf Hf O O Hf O O O O Hf Hf O O O O Hf O Hf O O Hf O O O Hf O O O Hf O Hf O O Hf Al O O Li Al O Al O Al O O O Al O O Li O Al", "tags": "111000111110010001101110010110011100010110000011001010110000011100100001212122111212211222111112212121112212111121222211221111222212112222221121111111111111111111", "positions_angstrom": [[3.529, 1.797, 11.025], [3.354, 3.392, 11.027], [6.394, 7.342, 9.077], [1.159, 3.825, 5.882], [6.919, 7.622, 5.898], [6.469, 1.469, 6.12], [10.164, 4.133, 9.813], [0.263, 2.86, 10.659], [9.804, 9.609, 12.485], [7.891, 10.166, 10.786], [6.225, 6.011, 12.916], [8.874, 3.632, 6.208], [10.361, 4.846, 8.383], [7.713, 2.125, 13.35], [3.841, 4.795, 5.686], [1.033, 4.197, 7.469], [7.846, 0.888, 6.797], [7.378, 0.962, 9.922], [3.912, 8.985, 9.922], [4.77, 3.497, 5.287], [7.342, 6.253, 11.763], [10.347, 1.397, 10.057], [1.538, 6.203, 12.102], [8.081, 8.376, 6.782], [1.217, 0.791, 8.119], [4.172, 5.803, 14.606], [1.856, 8.238, 7.3], [6.648, 0.847, 13.627], [0.546, 0.02, 9.339], [8.982, 2.022, 6.501], [10.392, 9.069, 8.752], [8.311, 4.964, 11.938], [5.385, 8.356, 9.78], [0.801, 4.983, 15.91], [2.26, 1.358, 7.016], [3.602, 4.779, 7.285], [3.718, 9.927, 8.51], [8.275, 9.322, 12.109], [2.317, 4.683, 5.094], [5.758, 0.953, 9.952], [4.761, 0.822, 11.193], [7.567, 8.204, 8.341], [1.594, 2.268, 5.868], [10.159, 4.002, 5.256], [4.715, 6.122, 5.365], [6.066, 3.047, 6.17], [4.12, 4.043, 12.232], [4.076, 9.887, 11.255], [0.318, 7.854, 7.776], [0.245, 6.421, 8.549], [1.472, 10.132, 10.58], [8.157, 9.908, 6.241], [2.811, 7.876, 10.388], [4.162, 3.597, 8.228], [5.788, 8.057, 14.503], [5.074, 6.884, 13.696], [7.372, 3.883, 5.646], [3.384, 2.216, 7.829], [7.768, 0.681, 8.382], [3.17, 9.232, 7.133], [5.41, 7.195, 6.374], [4.026, 4.057, 9.729], [6.88, 6.281, 10.198], [2.548, 7.399, 11.979], [5.585, 6.609, 7.89], [2.811, 0.039, 6.24], [2.036, 8.611, 13.06], [9.612, 7.793, 6.655], [8.996, 4.578, 7.53], [4.389, 8.449, 6.442], [5.712, 3.369, 7.742], [1.227, 1.361, 13.596], [4.505, 0.128, 22.198], [1.967, 5.285, 18.944], [5.977, 0.129, 20.814], [1.225, 0.571, 17.237], [3.212, 8.886, 22.571], [8.497, 7.127, 20.619], [5.849, 0.223, 17.816], [2.171, 9.014, 18.888], [7.847, 3.654, 18.307], [8.501, 3.628, 20.62], [8.187, 9.462, 16.35], [4.505, 3.629, 22.201], [7.089, 5.381, 21.105], [7.194, 8.827, 19.034], [9.368, 5.862, 16.044], [5.972, 7.13, 20.811], [0.406, 1.878, 22.622], [0.406, 8.88, 22.624], [7.51, 3.322, 15.112], [7.031, 5.319, 19.039], [4.016, 4.016, 18.601], [7.535, 1.816, 19.1], [7.7, 4.724, 16.509], [3.252, 0.13, 20.613], [5.653, 8.877, 22.627], [8.719, 7.179, 14.775], [9.757, 3.628, 22.202], [8.032, 7.73, 11.962], [1.839, 5.383, 21.1], [2.555, 6.963, 16.404], [10.041, 7.298, 17.203], [3.007, 4.122, 16.927], [1.842, 1.881, 21.098], [0.721, 7.132, 20.809], [6.915, 7.144, 16.715], [7.092, 1.879, 21.107], [3.211, 0.429, 17.162], [9.696, 4.238, 18.037], [4.089, 10.142, 18.658], [6.249, 7.096, 18.43], [5.977, 3.63, 20.814], [4.525, 5.858, 18.479], [1.841, 8.881, 21.097], [0.726, 0.13, 20.808], [0.404, 5.38, 22.624], [5.65, 5.38, 22.627], [9.963, 10.295, 18.004], [1.047, 3.787, 17.726], [9.755, 7.129, 22.201], [8.503, 0.123, 20.621], [4.555, 8.298, 18.249], [2.515, 3.935, 14.389], [7.412, 9.934, 13.372], [7.948, 10.502, 18.286], [3.25, 3.631, 20.617], [9.76, 0.127, 22.2], [8.463, 5.381, 22.575], [8.466, 1.881, 22.576], [1.114, 10.224, 12.503], [3.21, 5.385, 22.57], [1.707, 2.137, 18.78], [7.677, 2.108, 16.696], [7.09, 8.879, 21.104], [3.245, 7.138, 20.615], [0.724, 3.631, 20.809], [3.213, 1.882, 22.57], [4.502, 7.131, 22.199], [5.654, 1.879, 22.627], [2.812, 7.152, 18.325], [10.113, 3.023, 12.158], [8.463, 8.878, 22.577], [0.697, 3.097, 14.333], [8.339, 3.192, 11.994], [1.749, 3.4, 10.892], [5.611, 3.523, 14.747], [2.027, 8.39, 15.113], [9.873, 8.945, 16.696], [5.465, 1.102, 12.596], [2.602, 5.353, 15.623], [0.722, 2.257, 16.247], [5.897, 1.574, 16.721], [5.405, 2.925, 17.785], [7.839, 2.352, 10.58], [0.81, 9.627, 15.908], [4.236, 4.126, 13.912], [6.075, 0.935, 15.105], [4.08, 7.293, 12.517], [10.411, 5.548, 11.642], [9.346, 3.994, 14.56], [7.342, 8.16, 15.354]]}, "run_times": ["melt and quench of 2 cells with the learned potential PET-MAD, 64 runs (162 atoms): 2,732 to 5,122 s each on 4 vCPUs (AMD EPYC, Intel Xeon).", "r²SCAN relaxation, 128 runs (162 atoms): 128 to 1,038 s each on 16 vCPUs (AMD EPYC, Intel Xeon).", "HSE06 single point, 4 runs (162 atoms): 562 to 957 s each on 16 vCPUs (AMD EPYC, Intel Xeon)."]}